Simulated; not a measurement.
{"formula": "MgNiRh2", "space_group": "P4/mmm", "property": "optical response and colour of a metal", "method": {"name": "r²SCAN", "program": "dft", "known_error": "In our tests on 21 metals, its reflectance near 633 nm missed the measured one by 4 percentage points in the median, but by 19 to 28 in copper, TiN and AuAl₂, and in an earlier test by 38 in VN."}, "notes": ["The spectrum is that of independent particles, without local fields or spin–orbit coupling. The free electrons' damping isn't calculated, but taken as 0.1 eV. The transitions between bands are smeared by 0.1 eV, and their lifetimes, which would smooth peaks and dips, are left out.", "A reflectance is a flat surface's at normal incidence, and the colour is that of its mirror reflection in daylight. They and ε are means over polarisations. The film is free-standing and has that mean ε, and the sunlight is AM1.5G. The sphere is far smaller than the wavelength, and a value for a range is a mean over photon energy.", "These are the figures of the magnetic order that is given, and can change much with that order. The plasma energy and colour can be far off if the moments are false.", "The lowest plasmon is taken as the first energy at which ε₁ rises through zero with an ε₂ under 2, or under 5 if that zero is sharp. The strongest peak of energy loss can lie far higher. Over 8 eV ε₁ often grazes zero, so the plasmon can be many eV wide, and another zero could have counted. Its energy hasn't been tested against measurement.", "The remaining notes are on the crystal's structure and ground state.", "r²SCAN can give a metal moments that are too large, or that the real one lacks, and can choose the wrong order."], "values": {"unscreened_plasma_energy_of_free_electrons_eV": 4.6, "polarisation_of_plasmon_and_onset": "none, as they are those of the mean ε", "lowest_plasmon_eV": 15.95, "interband_onset_eV": null, "reflectance_percent": {"450 nm": 64, "550 nm": 66, "633 nm": 69, "650 nm": 70}, "permittivity_at_633_nm": {"ε1": -14, "ε2": 21}, "interband_ε2": {"0.5 eV": 102, "0.75 eV": 108, "1 eV": 65, "1.25 eV": 40, "1.5 eV": 26, "2 eV": 20, "3 eV": 11, "5 eV": 4.5}, "plasmonic_quality_−ε1/ε2_at_633_nm": 0.66, "colour_CIELAB": {"L*": 85, "a*": 2, "b*": 2, "C*": 3}, "sunlight_absorbed_by_an_opaque_piece_percent": 28, "daylight_through_a_10_nm_film_percent": 22, "width_of_hyperbolic_range_eV": 0.0, "absorption_of_a_small_sphere_in_water_um2_per_um3": {"400 to 700 nm": 15, "700 to 1350 nm": 3.0}, "mean_interband_ε2_from_800_to_2500_nm": 68}, "structure": {"cell": {"a": 4.177, "c": 3.055}, "sites": [["Mg", "1a", 0, 0, 0], ["Ni", "1c", 0.5, 0.5, 0], ["Rh", "2e", 0, 0.5, 0.5]], "relaxed_in": "r²SCAN", "starting_structure": "a calculated one from the Alexandria database"}, "ground_state": {"method": "r²SCAN", "program": "dft", "energy_above_hull_meV_per_atom": 70, "magnetic_order": "antiferromagnetic"}, "notes_on_the_results": {"notes": ["The free electrons' plasma energy is 4.60 eV (4.6 across c and 4.7 along c). The mean ε₁ first rises through zero at 7.94 eV, but with an ε₂ of 2.1 that is too damped to count as a plasmon. With such a loss a zero counts only if its width is under a fifth of its energy, and this one's width is 3.58 eV. The lowest zero that is sharp, or has little loss, is the plasmon at 15.95 eV.", "The mean ε₂ of the transitions between bands is already over 1 at 0.3 eV, the lowest energy that is looked at, so no onset is given. A clear window, in which it stays under 1 just above the plasmon, is looked for only where the plasmon lies under 5 eV.", "At 633 nm, depending on the polarisation, it reflects 68% across c and 71% along c, a contrast of 3 points.", "The absorption of a small sphere of it in water has no strong, clear peak between 0.5 and 5 eV, but rises to 111 μm² per μm³ by 5 eV. The sphere's plasmon needs ε₁ near −3.5 and a small ε₂.", "From 7.87 eV to 8 eV, the highest that is looked at, ε₁ is negative for one polarisation and positive for another. But to count as hyperbolic it has to be larger in size than ε₂ in both, and no such range is 0.05 eV wide. Within that stretch it comes nearest at 7.92 eV, where ε is −0.08 + 2.2i across c and 0.07 + 2.1i along c."]}, "run_times": {"this_property": ["r²SCAN single point with independent-particle optics (8 atoms, 2,028 k-points, 1,014-point k-mesh for the optics, 127 bands, k·p interpolation between the k-points, spin-polarised): 71 s on 16 vCPUs (AMD EPYC)."]}}